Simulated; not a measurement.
{"formula": "Sc3FeCo2", "space_group": "P4/mmm", "property": "optical response and colour of a metal", "method": {"name": "r²SCAN", "program": "dft", "known_error": "In our tests on 21 metals, its reflectance near 633 nm missed the measured one by 4 percentage points in the median, but by 19 to 28 in copper, TiN and AuAl₂, and in an earlier test by 38 in VN."}, "notes": ["The spectrum is that of independent particles, without local fields or spin–orbit coupling. The free electrons' damping isn't calculated, but taken as 0.1 eV. The transitions between bands are smeared by 0.1 eV, and their lifetimes, which would smooth peaks and dips, are left out.", "A reflectance is a flat surface's at normal incidence, and the colour is that of its mirror reflection in daylight. They and ε are means over polarisations. The film is free-standing and has that mean ε, and the sunlight is AM1.5G. The sphere is far smaller than the wavelength, and a value for a range is a mean over photon energy. The dip is the lowest clear local minimum from 390 to 750 nm, and its place is only rough.", "These are the figures of the magnetic order that is given, and can change much with that order. The plasma energy and colour can be far off if the moments are false.", "The lowest plasmon is taken as the first energy at which ε₁ rises through zero with an ε₂ under 2, or under 5 if that zero is sharp. The strongest peak of energy loss can lie far higher. Over 8 eV ε₁ often grazes zero, so the plasmon can be many eV wide, and another zero could have counted. Its energy hasn't been tested against measurement.", "The remaining notes are on the crystal's structure and ground state.", "r²SCAN puts the magnetic metals Cr, Fe and Co too low in energy beside many of their compounds, so one that has been made can seem unstable, most of all where that element is among its competing phases.", "r²SCAN can give a metal moments that are too large, or that the real one lacks, and can choose the wrong order."], "values": {"unscreened_plasma_energy_of_free_electrons_eV": 4.66, "least_unscreened_plasma_energy_over_polarisations_eV": 4.31, "polarisation_of_plasmon_and_onset": "across c", "lowest_plasmon_eV": 13.75, "interband_onset_eV": null, "reflectance_percent": {"450 nm": 49, "550 nm": 45, "633 nm": 42, "650 nm": 43}, "permittivity_at_633_nm": {"ε1": 5.5, "ε2": 14}, "dip_in_reflectance": {"wavelength_nm": 620, "reflectance_percent": 42}, "interband_ε2": {"0.5 eV": 16, "0.75 eV": 15, "1 eV": 22, "1.25 eV": 18, "1.5 eV": 14, "2 eV": 14, "3 eV": 15, "5 eV": 9.4}, "colour_CIELAB": {"L*": 73, "a*": -1, "b*": -5, "C*": 5}, "sunlight_absorbed_by_an_opaque_piece_percent": 49, "daylight_through_a_10_nm_film_percent": 28, "width_of_hyperbolic_range_eV": 0.0, "absorption_of_a_small_sphere_in_water_um2_per_um3": {"400 to 700 nm": 14, "700 to 1350 nm": 7.7}, "mean_interband_ε2_from_800_to_2500_nm": 17}, "structure": {"cell": {"a": 3.134, "c": 9.849}, "sites": [["Sc", "1a", 0, 0, 0], ["Sc", "2g", 0, 0, 0.3175], ["Fe", "1d", 0.5, 0.5, 0.5], ["Co", "2h", 0.5, 0.5, 0.1615]], "relaxed_in": "r²SCAN", "starting_structure": "a calculated one from the Alexandria database"}, "ground_state": {"method": "r²SCAN", "program": "dft", "energy_above_hull_meV_per_atom": 82, "magnetic_order": "ferromagnetic"}, "notes_on_the_results": {"notes": ["The free electrons' plasma energy is 4.66 eV (4.8 across c and 4.3 along c). The plasmon is given for light polarised across c, where the crystal conducts best. That polarisation's ε₁ first rises through zero at 1.55 eV, but with an ε₂ of 13 that is too damped to count as a plasmon. The lowest zero that is sharp, or has little loss, is the plasmon at 13.75 eV.", "Up to 8 eV, the mean ε₂ of the transitions between bands has local peaks of 22 at 1.0 eV and 17 at 2.6 eV. For light polarised across c, the ε₂ of the transitions between bands is already over 1 at 0.3 eV, the lowest energy that is looked at, so no onset is given. A clear window, in which it stays under 1 just above the plasmon, is looked for only where the plasmon lies under 5 eV.", "At 633 nm, depending on the polarisation, it reflects 41% across c and 46% along c, a contrast of 5 points.", "The absorption of a small sphere of it in water has no strong, clear peak between 0.5 and 5 eV, but rises to 56 μm² per μm³ by 5 eV. The sphere's plasmon needs ε₁ near −3.5 and a small ε₂.", "From 0.92 eV to 1.55 eV, ε₁ is negative for one polarisation and positive for another, and that is the widest of several such stretches. But to count as hyperbolic it has to be larger in size than ε₂ in both, and no such range is 0.05 eV wide. Within that stretch it comes nearest at 1.36 eV, where ε is −4.0 + 16i across c and 4.4 + 18i along c."]}, "run_times": {"this_property": ["r²SCAN single point with independent-particle optics (6 atoms, 1,024 k-points, 106 bands, k·p interpolation between the k-points, spin-polarised): 97 s on 4 vCPUs (AMD EPYC)."]}}